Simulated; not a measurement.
{"fragment": "CH3O", "formula": "CH3O", "face": "Mo₅Si₃(110)", "about": "Part of a network of reactions for the thermal atomic layer deposition of Mo5Si3 on itself. The slab was cut from the crystal at rev-vdW-DF2's lattice (a = 9.661, c = 4.905 Å), and is 6.8 Å thick, with its lowest 39% of atoms held and Si outermost. In rev-vdW-DF2 it had the lowest surface energy of 18 endings of 3 low-index faces that aren't polar, each in its smallest cell, at chemical potentials midway between those of the film's equilibria with its two neighbouring solids. In rev-vdW-DF2's tests of this slab with Cl, CO and an adatom, a finer k-mesh than the energies' moved an energy of adsorption by up to 0.01 eV (0.7%), a wider cell (where the site was the same) by 0.010 eV (0.5%), and more held layers by 0.11 eV (5.8%), where the percentages are of those energies' mean size.", "method": "Plane-wave PAW DFT. rev-vdW-DF2 made the structures and vibrations, from starts that learned potentials proposed, and r²SCAN+rVV10, optB88-vdW and RPBE are single points on those structures. optB88-vdW is close kin to rev-vdW-DF2, so their agreement shows little, and RPBE has no dispersion, so it binds large fragments too weakly. A star marks what is adsorbed. Each fragment is alone in its cell on a clean face, where a film that grows is crowded and rough. Energies are electronic, with no zero-point energy unless they say so. The slab is Mo30Si24, with its lowest 21 atoms held, in a cell of 1.01 nm² by 22.5 Å, with a dipole correction. Its k-mesh is 2×2 shifted for structures and 3×3 for energies, which are extrapolated from a Gaussian smearing of 0.2 eV. Each energy had a search for lower electronic states. rev-vdW-DF2's also tested for a magnet, and the other methods have spin only where it found one. Free molecules and solids were relaxed in rev-vdW-DF2 too, in cells and meshes of their own, and each method has one cutoff for them and the slab. Atoms count as bonded within 1.22 times the sum of their covalent radii plus 0.1 Å, and hollows of different stacking aren't told apart. Wavenumbers are with the slab held still, so by the reduced mass the stretch of a bond to one of its atoms is too low, by up to about half where that atom is much the lighter.", "search": "The learned potential PET-MAD relaxed 40 starts, which were made by docking it at random sites. It then tried 16 changes to the lowest. Another learned potential relaxed 96 more starts. DFT relaxed 4 of the proposed structures.", "known_errors": ["Against 9 binding energies of H, O and small molecules on Ru, Rh and Ir, derived from measurements, the mean absolute error was 0.33 eV (29% of the mean size) in rev-vdW-DF2, 0.49 (43%) in r²SCAN+rVV10, 0.33 (29%) in optB88-vdW and 0.29 (25%) in RPBE. In rev-vdW-DF2, all of them were too strong. RPBE's error is mostly that of NH₃ and two alkanes, which it binds too weakly or not at all. In rev-vdW-DF2, 7 differences between them of over 0.2 eV (0.61 on average) were 25% off, and 100% had the right sign. So rev-vdW-DF2 missed our pass mark (0.2 eV and 25%, with differences under 50% off and 85% right in sign). Trends between faces are barely tested. No measured case had a halogen, a precursor or a large ligand, or was on Mo or a compound.", "A random 75 early fragments were searched again, about three times as hard and from another seed. In rev-vdW-DF2 that found a state over 0.1 eV lower (3% of a mean formation energy) in 6 of them, by at most 0.8 eV. The larger ones among them had had about 50 to 65 starts on PET-MAD, where later ones have 112."], "first_starts_that_became_something_else_on_PET-MAD": {"HCHO* + H*": 1}, "formation_energy_eV": {"reaction": "CH4(g) + H2O(g) → CH3O* + 1.5 H2(g)", "rev-vdW-DF2": -0.1, "r²SCAN+rVV10": -0.05, "optB88-vdW": -0.21, "RPBE": 0.68, "range": "0.89 eV, 342% of their mean size (0.16 eV without RPBE)", "signs": "differ, but only by RPBE's"}, "in_rev-vdW-DF2": {"bonded": "O to 2 Mo", "bonds_to_the_slab_Å": {"O5–Mo(s)": [2.1, 2.1]}, "own_bonds_Å": {"C1–H2": 1.1, "C1–H3": 1.11, "C1–H4": 1.1, "C1–O5": 1.43}, "bader_charge_e": -0.56, "bader_charges_e": {"C1": 0.48, "H2": 0.03, "H3": 0.01, "H4": 0.03, "O5": -1.09}, "work_function_eV": {"clean": 4.92, "with_it": 4.54}, "d_band_centre_of_the_bonded_atoms_when_clean_eV": -0.32, "largest_move_of_a_slab_atom_Å": 0.18, "wavenumbers_cm-1": "96 142 171 239 371 380 999 1113 1135 1405 1420 1423 2873 2962 3001", "poses_and_their_eV_above_it_on_the_structures_mesh": [["O to 2 Mo", 0.0], ["O to 2 Mo and 1 Si", 0.13]], "structure_Å": "C1 0.00 0.00 1.92; H2 0.44 0.82 2.50; H3 0.79 -0.73 1.66; H4 -0.79 -0.50 2.50; O5 -0.59 0.55 0.74; Mo(s) 0.41 1.43 -0.88; Mo(s) -1.39 -0.51 -0.88"}, "run_times": ["a search for a fragment's poses with the learned potential PET-MAD (59 atoms): 100 s on 16 vCPUs (AMD EPYC).", "relaxations with a learned potential, and not DFT (59 atoms): 12 s on one shared H100.", "rev-vdW-DF2 relaxation of a slab, 5 runs (54 to 59 atoms): 20 to 134 s each on 16 vCPUs (AMD EPYC, Intel Xeon).", "rev-vdW-DF2 single point on a slab, with a search for lower electronic states, 3 runs (54 to 59 atoms): 14 to 168 s each on 16 vCPUs (AMD EPYC, Intel Xeon).", "r²SCAN+rVV10 single point on a slab, with a search for lower electronic states, 2 runs (54 to 59 atoms): 83 to 105 s each on 16 vCPUs (AMD EPYC, Intel Xeon).", "optB88-vdW single point on a slab, with a search for lower electronic states, 2 runs (54 to 59 atoms): 19 to 39 s each on 16 vCPUs (AMD EPYC).", "RPBE single point on a slab, with a search for lower electronic states, 2 runs (54 to 59 atoms): 16 to 49 s each on 16 vCPUs (AMD EPYC, Intel Xeon).", "rev-vdW-DF2 force constants of an adsorbate by finite differences in the DFT code (59 atoms): 291 s on 16 vCPUs (AMD EPYC)."]}